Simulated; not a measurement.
{"material": "amorphous SiO₂/largely crystalline HfO₂ with an oxide layer of 75% Sn and 25% Ag", "family": "dipole layers between amorphous silica and largely crystalline hafnia", "design": {"dopant": "Sn", "codopant": "Ag", "share": 25}, "added_cations_1e14_per_cm2": {"Ag": 1.81, "Sn": 5.44}, "method": "Learned potentials made this structure. NEP89 quenched the two films, and PET-MAD relaxed them, and then, with every mass set to 25 u, melted the middle of the stack at 5000 K, held it at 3200 K for 4.5 ps, cooled it to 1400 K in 9 ps and then to 100 K, and relaxed it. r²SCAN at 500 eV (PAW, Γ point, dipole correction) then relaxed it for up to 12 steps, towards 0.12 eV/Å. Atoms tagged 0 stayed where the potentials put them, and those tagged 2 moved as one body. The undoped stacks' and crystalline oxides' values were calculated beforehand in the DFT code, with the same PAW files. A threshold shift is the vacuum step of a blank, which is the same stack with a layer of HfO₂, less this stack's.", "check_against_measurements": "This method missed its check: for six elements, differences between mean shifts were 0.32 V off, where 0.25 was allowed and predicting no change gives 0.44. That supports a large change's direction, and not its size. The other quantities are unchecked. No measured shift was compared for Ag. No measured shift was compared for Sn.", "limits": "There is no silicon channel, gate metal or fixed charge, and the layer was put at the interface by hand. The potentials have no explicit long-range electrostatics. PET-MAD's energies favour large dipoles more than r²SCAN's do, so it probably exaggerates differences between layers. The slab's free faces can set its gap. The melt's height is fixed by an assumed volume for each oxide, which the added thickness mostly repeats.", "note": "This is one small glass. Its step scatters from glass to glass by 0.6 to 1.2 V, depending on the layer, so only the mean of many is a prediction. A state's shares are as the DFT code divides it among the atoms, and another division would give other shares.", "zero_of_the_shifts": "The blank only adds HfO₂ to HfO₂, which should shift nothing, yet its vacuum step lies 0.26 ± 0.05 V from that of the stack with no layer, for an unknown cause. So the zero of these shifts is unsure by about that much, and those from the blank were mostly more negative than the measured ones. This layer's mean shift is negative from the blank and positive from the stack with no layer, so the calculation doesn't show which way it moves a threshold.", "threshold_shift_of_all_cells_V": {"mean": -0.268, "standard_error": 0.071, "cells": 116, "mean_from_the_stack_with_no_layer": 0.018}, "r2SCAN": {"vacuum_step_hafnia_less_silica_eV": -1.142, "slab_gap_eV": 1.92, "highest_filled_state_shares": {"O": 0.38, "Si": 0.01, "Hf": 0.0, "Ag": 0.6, "Sn": 0.01}, "lowest_empty_state_shares": {"O": 0.59, "Si": 0.01, "Hf": 0.06, "Ag": 0.05, "Sn": 0.29}, "threshold_shift_V": -0.503, "largest_force_left_eV_per_angstrom": 0.113, "dopants": {"Ag": {"effective_coordination_number": 3.18, "oxygen_bond_angstrom": 2.318, "share_of_its_oxygens_on_Si": 0.5, "share_of_its_oxygens_on_Hf": 0.5}, "Sn": {"effective_coordination_number": 4.72, "oxygen_bond_angstrom": 2.022, "share_of_its_oxygens_on_Si": 0.17, "share_of_its_oxygens_on_Hf": 0.74}}, "Si_O_Si_bridges": 44, "oxygens_on_one_Si": 8, "O_O_bonds": 0}, "structure_from_the_learned_potentials": {"cell_angstrom": [10.5, 10.5, 29.0], "elements": "O O O O O O Si Si Si O O O Si O Si Si Si Si O O O O O Si O O O Si O O Si O O O Si O O O Si O O Si O O O O O Si Si O Si O O O O O Si O O Si O Si O Si Si Si O O Si O O O O Hf Hf O Hf Hf O O Hf O O O Hf O O O O O O O Hf O Hf O O O O O Hf Hf O O O Hf Hf Hf O Hf O Hf O O O Hf O Hf O O O O O Hf O O O O O Hf O O Hf O Hf O O O Hf O O Hf Hf O Ag O O O Sn O O Sn O Sn O Ag O Sn O Sn O Sn O O O", "tags": "110011000000110100011000011101011011011011000001000010111000010101010111122221121222212121222121212221222112111121121212212111122212111111112212111111111111111111111", "positions_angstrom": [[2.254, 6.87, 12.918], [3.272, 5.726, 10.764], [2.245, 6.961, 5.973], [9.739, 0.756, 5.186], [0.77, 1.526, 11.107], [7.072, 10.133, 10.268], [4.377, 3.445, 6.754], [8.325, 4.834, 6.535], [2.793, 5.748, 6.901], [3.972, 4.904, 6.122], [1.731, 2.239, 8.825], [9.006, 8.667, 5.514], [7.848, 8.826, 14.252], [4.966, 0.058, 15.57], [6.05, 4.673, 8.763], [7.906, 0.053, 11.62], [5.438, 9.182, 6.591], [8.047, 7.608, 6.311], [8.058, 1.578, 6.957], [3.026, 2.988, 10.956], [3.826, 8.15, 10.372], [2.16, 9.079, 7.724], [0.265, 2.458, 6.763], [9.608, 6.411, 8.546], [4.755, 3.789, 8.315], [6.968, 3.692, 9.69], [4.888, 6.778, 12.67], [0.55, 10.437, 11.068], [3.973, 8.956, 5.915], [8.442, 4.041, 11.69], [6.451, 1.424, 6.835], [7.6, 1.682, 11.706], [3.522, 4.519, 13.031], [10.213, 9.863, 7.394], [9.8, 4.876, 11.22], [0.491, 3.977, 10.548], [1.187, 9.284, 5.316], [5.553, 6.064, 9.451], [4.043, 3.216, 12.211], [9.506, 5.06, 7.647], [9.412, 5.998, 10.095], [3.544, 6.02, 12.356], [5.422, 9.258, 8.234], [1.712, 4.614, 7.373], [3.032, 2.526, 6.641], [6.487, 8.022, 6.184], [5.645, 2.652, 6.123], [4.021, 6.669, 9.682], [9.346, 2.083, 6.097], [3.34, 6.514, 8.214], [2.411, 8.58, 6.188], [6.914, 4.845, 7.382], [10.414, 6.763, 19.059], [8.411, 7.38, 7.92], [0.368, 9.59, 9.74], [8.605, 7.426, 13.92], [1.543, 2.744, 10.369], [0.404, 7.352, 8.317], [8.251, 6.157, 5.598], [1.647, 2.975, 7.395], [6.047, 0.08, 6.031], [3.598, 9.48, 11.32], [5.942, 1.275, 8.368], [7.121, 3.203, 11.224], [10.173, 9.781, 5.773], [5.72, 10.44, 9.338], [8.738, 3.546, 5.613], [4.472, 0.07, 10.404], [0.667, 8.96, 8.337], [5.639, 3.448, 11.847], [4.015, 9.543, 12.893], [3.932, 1.929, 13.129], [5.29, 1.794, 19.605], [2.092, 4.416, 22.281], [9.089, 4.409, 22.287], [0.34, 0.274, 21.99], [0.346, 6.999, 23.382], [7.296, 8.896, 19.357], [2.186, 9.627, 15.196], [7.344, 5.525, 22.002], [1.013, 3.168, 16.218], [7.344, 0.276, 21.996], [5.595, 5.855, 23.814], [0.325, 2.996, 21.798], [3.842, 1.746, 23.382], [5.586, 9.505, 20.245], [2.09, 0.606, 23.799], [4.084, 6.698, 19.351], [5.589, 3.044, 23.767], [2.115, 9.318, 20.096], [2.101, 8.299, 23.746], [3.86, 8.248, 21.794], [0.337, 1.747, 23.381], [1.984, 9.84, 11.575], [3.85, 7.001, 23.382], [5.947, 5.622, 16.768], [9.096, 8.296, 23.759], [0.526, 7.142, 15.224], [2.096, 5.859, 23.805], [2.084, 3.046, 23.748], [5.596, 9.661, 22.278], [0.318, 8.531, 19.666], [9.092, 0.601, 23.807], [3.845, 0.276, 21.988], [5.6, 8.297, 23.757], [7.146, 2.398, 19.698], [8.738, 0.678, 17.394], [5.595, 4.41, 22.29], [2.219, 4.694, 15.854], [3.736, 3.012, 19.57], [2.034, 4.014, 20.204], [9.063, 5.444, 18.516], [5.587, 0.601, 23.805], [9.239, 4.222, 20.156], [9.09, 6.246, 16.595], [7.34, 1.747, 23.389], [5.651, 4.24, 20.179], [9.091, 9.66, 22.28], [2.436, 1.635, 15.767], [9.099, 5.854, 23.811], [3.85, 2.997, 21.801], [3.489, 9.483, 17.699], [3.848, 5.523, 21.997], [3.585, 0.461, 14.316], [6.581, 8.369, 15.135], [7.489, 6.631, 19.183], [7.42, 3.859, 18.168], [9.083, 3.044, 23.765], [7.338, 2.994, 21.804], [2.094, 9.665, 22.274], [9.143, 9.421, 20.178], [0.342, 5.522, 21.996], [3.983, 8.609, 19.513], [8.976, 9.627, 15.217], [0.349, 2.953, 19.615], [4.132, 4.238, 18.06], [2.131, 1.807, 18.699], [10.29, 3.737, 14.869], [1.952, 0.272, 17.201], [9.241, 1.766, 19.143], [0.34, 8.246, 21.797], [7.348, 7.001, 23.389], [9.54, 5.668, 14.438], [7.35, 8.245, 21.799], [6.337, 5.79, 13.694], [7.249, 0.462, 18.78], [5.753, 8.258, 18.094], [5.126, 3.431, 15.397], [2.304, 7.744, 14.622], [9.536, 10.304, 11.705], [7.812, 4.609, 14.676], [6.903, 3.694, 16.186], [0.608, 9.171, 17.66], [9.756, 8.164, 16.429], [0.139, 1.254, 16.874], [8.79, 2.217, 13.881], [3.836, 7.145, 15.783], [5.075, 8.755, 16.338], [8.458, 9.077, 17.659], [5.689, 5.692, 18.79], [0.098, 3.99, 17.887], [4.097, 4.962, 16.14], [7.424, 9.785, 12.977], [10.246, 5.519, 12.609], [7.831, 1.911, 16.148]]}, "structure_after_r2SCAN": {"cell_angstrom": [10.5, 10.5, 29.0], "elements": "O O O O O O Si Si Si O O O Si O Si Si Si Si O O O O O Si O O O Si O O Si O O O Si O O O Si O O Si O O O O O Si Si O Si O O O O O Si O O Si O Si O Si Si Si O O Si O O O O Hf Hf O Hf Hf O O Hf O O O Hf O O O O O O O Hf O Hf O O O O O Hf Hf O O O Hf Hf Hf O Hf O Hf O O O Hf O Hf O O O O O Hf O O O O O Hf O O Hf O Hf O O O Hf O O Hf Hf O Ag O O O Sn O O Sn O Sn O Ag O Sn O Sn O Sn O O O", "tags": "110011000000110100011000011101011011011011000001000010111000010101010111122221121222212121222121212221222112111121121212212111122212111111112212111111111111111111111", "positions_angstrom": [[2.372, 6.785, 12.884], [3.359, 5.653, 10.737], [2.245, 6.961, 5.973], [9.739, 0.756, 5.186], [0.911, 1.546, 11.164], [7.149, 10.112, 10.199], [4.377, 3.445, 6.754], [8.325, 4.834, 6.535], [2.793, 5.748, 6.901], [3.972, 4.904, 6.122], [1.731, 2.239, 8.825], [9.006, 8.667, 5.514], [8.157, 8.931, 14.147], [5.432, 0.136, 15.385], [6.05, 4.673, 8.763], [7.982, 0.078, 11.539], [5.438, 9.182, 6.591], [8.047, 7.608, 6.311], [8.058, 1.578, 6.957], [3.131, 2.995, 10.852], [3.837, 8.107, 10.381], [2.16, 9.079, 7.724], [0.265, 2.458, 6.763], [9.608, 6.411, 8.546], [4.755, 3.789, 8.315], [7.045, 3.719, 9.633], [4.962, 6.696, 12.666], [0.638, 10.465, 11.065], [3.973, 8.956, 5.915], [8.564, 4.003, 11.642], [6.451, 1.424, 6.835], [7.642, 1.686, 11.587], [3.608, 4.406, 12.983], [10.213, 9.863, 7.394], [9.885, 4.874, 11.153], [0.565, 3.98, 10.474], [1.187, 9.284, 5.316], [5.583, 6.076, 9.434], [4.175, 3.179, 12.086], [9.506, 5.06, 7.647], [9.408, 5.999, 10.08], [3.63, 5.913, 12.334], [5.422, 9.258, 8.234], [1.712, 4.614, 7.373], [3.032, 2.526, 6.641], [6.487, 8.022, 6.184], [5.645, 2.652, 6.123], [4.045, 6.644, 9.668], [9.346, 2.083, 6.097], [3.34, 6.514, 8.214], [2.411, 8.58, 6.188], [6.914, 4.845, 7.382], [10.868, 6.827, 19.004], [8.411, 7.38, 7.92], [0.45, 9.643, 9.726], [9.004, 7.596, 13.792], [1.623, 2.754, 10.354], [0.404, 7.352, 8.317], [8.251, 6.157, 5.598], [1.647, 2.975, 7.395], [6.047, 0.08, 6.031], [3.64, 9.425, 11.333], [5.942, 1.275, 8.368], [7.22, 3.213, 11.153], [10.173, 9.781, 5.773], [5.763, 10.425, 9.334], [8.738, 3.546, 5.613], [4.559, 0.007, 10.466], [0.667, 8.96, 8.337], [5.748, 3.513, 11.762], [3.997, 9.376, 12.964], [4.155, 1.799, 12.864], [5.732, 1.946, 19.441], [2.524, 4.522, 22.112], [9.522, 4.516, 22.118], [0.773, 0.38, 21.82], [0.778, 7.105, 23.213], [7.723, 9.041, 19.169], [2.515, 9.832, 15.16], [7.776, 5.631, 21.833], [1.412, 3.306, 16.108], [7.776, 0.382, 21.827], [6.027, 5.962, 23.644], [0.757, 3.102, 21.629], [4.274, 1.852, 23.213], [6.015, 9.621, 20.076], [2.523, 0.712, 23.63], [4.537, 6.805, 19.179], [6.021, 3.15, 23.597], [2.538, 9.435, 19.925], [2.533, 8.405, 23.576], [4.292, 8.354, 21.625], [0.769, 1.854, 23.212], [2.041, 9.808, 11.59], [4.283, 7.108, 23.212], [6.32, 5.799, 16.583], [9.528, 8.403, 23.59], [0.963, 7.439, 15.012], [2.529, 5.966, 23.636], [2.516, 3.152, 23.579], [6.028, 9.767, 22.108], [0.742, 8.619, 19.522], [9.524, 0.707, 23.638], [4.277, 0.382, 21.818], [6.033, 8.404, 23.588], [7.589, 2.559, 19.519], [9.117, 0.828, 17.176], [6.027, 4.516, 22.121], [2.612, 4.836, 15.798], [4.167, 3.142, 19.404], [2.463, 4.136, 20.033], [9.514, 5.589, 18.358], [6.019, 0.707, 23.636], [9.631, 4.324, 19.99], [9.596, 6.443, 16.475], [7.772, 1.854, 23.22], [6.103, 4.378, 20.008], [9.524, 9.766, 22.111], [2.915, 1.798, 15.743], [9.531, 5.96, 23.642], [4.282, 3.103, 21.632], [3.918, 9.628, 17.56], [4.28, 5.629, 21.828], [3.908, 0.64, 14.364], [6.962, 8.372, 15.064], [7.922, 6.77, 18.998], [7.815, 4.04, 17.976], [9.515, 3.15, 23.596], [7.77, 3.1, 21.635], [2.526, 9.771, 22.105], [9.57, 9.524, 20.005], [0.774, 5.628, 21.827], [4.416, 8.712, 19.367], [9.271, 9.827, 15.041], [0.764, 3.069, 19.48], [4.581, 4.352, 17.883], [2.51, 1.922, 18.598], [10.713, 3.919, 14.766], [2.322, 0.37, 17.141], [9.659, 1.9, 18.942], [0.772, 8.353, 21.627], [7.78, 7.107, 23.219], [9.996, 5.864, 14.351], [7.782, 8.352, 21.63], [6.649, 5.971, 13.576], [7.665, 0.612, 18.58], [6.168, 8.385, 17.946], [5.52, 3.581, 15.213], [2.765, 8.039, 14.3], [9.611, 10.368, 11.651], [8.236, 4.857, 14.562], [7.299, 3.874, 15.999], [1.01, 9.279, 17.532], [10.179, 8.378, 16.211], [0.541, 1.373, 16.685], [9.204, 2.442, 13.728], [4.163, 7.333, 15.594], [5.441, 8.845, 16.205], [8.884, 9.225, 17.474], [6.143, 5.812, 18.606], [0.503, 4.115, 17.749], [4.491, 5.119, 15.971], [7.533, 9.808, 12.897], [10.417, 5.554, 12.474], [8.232, 2.106, 15.948]]}, "run_times": ["melt and quench of 2 cells with the learned potential PET-MAD, 64 runs (165 atoms): 2,189 to 5,012 s each on 4 vCPUs (AMD EPYC, Intel Xeon).", "r²SCAN relaxation, 127 runs (165 atoms): 136 to 1,533 s each on 16 vCPUs (AMD EPYC, Intel Xeon).", "HSE06 single point, 4 runs (165 atoms): 758 to 1,166 s each on 16 vCPUs (Intel Xeon)."]}